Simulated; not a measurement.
{"formula": "LuCuW2O8", "space_group": "P2/c", "property": "band gap", "method": {"name": "HSE06, without phonons or spin–orbit coupling, but for the values that name the coupling", "program": "dft", "known_error": "In our tests on 25 oxides of early transition metals to which it gave 2 to 4 eV, HSE06 missed the measured gap, mostly an edge of absorption, by 0.4 eV on average, and was usually too wide."}, "notes": ["HSE06's band edges were sought on its k-mesh, at points where the ground state's bands lie at or near their edges, and where its own levels pointed to a narrower gap. So a place that symmetry doesn't fix is usually taken from those bands, and is only rough.", "The change that spin–orbit coupling makes to the gap is from HSE06 made self-consistent with it.", "Coordinates of k are in the reciprocal axes of the conventional cell.", "The remaining notes are on the crystal's structure and ground state.", "r²SCAN binds monovalent Cu in oxides too weakly against divalent Cu and the metal, by about 0.1 eV for each Cu atom in our test against measurement. So it makes Cu₂O unstable against CuO and Cu, though the real one is stable."], "structure": {"cell": {"a": 4.976, "b": 5.868, "c": 10.822, "beta": 114.97}, "sites": [["Lu", "2e", 0, 0.1796, 0.25], ["Cu", "2f", 0.5, 0.7891, 0.25], ["W", "4g", 0.2358, 0.3228, 0.986], ["O", "4g", 0.1569, 0.4081, 0.6125], ["O", "4g", 0.2179, 0.135, 0.1132], ["O", "4g", 0.2714, 0.1303, 0.8645], ["O", "4g", 0.3413, 0.3891, 0.4031]], "relaxed_in": "r²SCAN", "starting_structure": "a measured one from the Crystallography Open Database"}, "values": {"band_gap_eV": 2.07, "gap_type": "indirect", "valence_top_at": "zone-boundary point k = (0.5, 0.5, 0)", "conduction_bottom_at": "zone-boundary point k = (0, 0.5, 0)", "least_direct_gap_eV": 2.27, "least_direct_gap_at": "near k = (0.26, 0.5, 0.13)", "band_gap_with_spin_orbit_eV": 2.05, "least_direct_gap_with_spin_orbit_eV": 2.21}, "ground_state": {"method": "r²SCAN", "program": "dft", "energy_above_hull_meV_per_atom": 5, "band_gap_eV": 1.11, "band_gap_with_spin_orbit_eV": 1.08, "magnetic_order": "none"}, "run_times": {"this_property": ["HSE06 single point with band energies, 2 runs (24 atoms): 33 s (18 k-points, bands at 4 k-points) and 78 s (60 k-points, bands at 8 k-points) on 16 vCPUs (AMD EPYC).", "HSE06+SOC single point with band energies (24 atoms, 18 k-points, bands at 4 k-points): 2.9 min on 32 vCPUs (AMD EPYC).", "Together these used 2.0 vCPU-hours."]}}